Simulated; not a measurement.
{"what": "Modifying a surface, as before an etch: added HF, on bare bixbyite In₂O₃(111)", "coverage": "9 HF molecules in the cell, which is 5.1 per nm², or 9 for each (1×1) cell of the unreconstructed face", "series": "The coverage changes, through 1, 3, 6, 9, 12 and 18 in the cell.", "method": "Plane-wave PAW DFT in our DFT code, with a smooth cutoff centred on 570 eV, a Γ-centred 2×2 mesh, a dipole correction, and Gaussian smearing of 0.02 eV, extrapolated to zero. Slabs and gases were relaxed in r²SCAN+rVV10. RPBE, rev-vdW-DF2 and HSE06 are single points on the r²SCAN+rVV10 structures and lattice, and of those only rev-vdW-DF2 has dispersion. The cell keeps the untreated lattice, so a modified layer can be strained. Energies have no zero-point, thermal or spin–orbit terms, and none is a barrier. Each slab's energy had a search for lower electronic states, spin-polarised ones included (a lighter one in HSE06). Each gas is the lowest of a few shapes, in each functional's own lowest spin, which needn't be the measured ground state.", "starting_surface": "In₄₈O₇₂, over 177.7 Å². The slab was cut from the bulk crystal, with 3 trilayers, of which the lowest is held. Its back is bare and relaxed.", "search": "Basin hopping with short anneals, on the learned potentials PET-MAD-XS and PET-MAD-S (1.6), which have no spin, tried 11,908 structures, with the added atoms on the surface, in its bonds and beneath it. From the lowest, 200 more were tried on another learned potential. The lowest structures at a neighbouring coverage (after a further search) and with other added elements were also tried here, first on a learned potential. The surface's own atoms could move, but none was added or lost. A structure didn't count if a molecule had come off (but for a hydride that hydrogen bonds hold), if two like added atoms had bonded, if one lay among the held atoms, or if it stood over 6 Å above the starting top. DFT calculated 20 of them and relaxed 15, with PET-MAD-S choosing the optimiser's steps. The lowest in this cell needn't be the real surface's form, nor one that it can reach.", "known_errors": "This surface's values haven't been checked against measurements. On elemental metals, r²SCAN+rVV10 overbound 14 measured adatoms by a mean 12% of their bonds (0.41 eV), and RPBE erred by 5%. Against nine measured enthalpies of reactions among main-group gases, the bare electronic energies were off by a mean 2% (0.16 eV) in r²SCAN+rVV10, 8% in RPBE, 5% in rev-vdW-DF2 and 2% in HSE06. Against four of tungsten's fluorides, which also lack spin–orbit coupling, r²SCAN+rVV10 overbound by a mean 7% (0.9 eV). Removal energies haven't been checked against measurements, and aren't etch rates. They can jump by several eV between coverages, with how well the hole heals. Of about 1,600 whose remaining atoms another calculation also reached, a fifth were over 10% lower with the rest in its lowest known form. RPBE's removal energies can be far below the others'. In one test each on Si, TiN and HfO₂, relaxing the slabs in RPBE at its own volume raised them by 1, 5 and 19% (up to 0.65 eV), which closed under a fifth of that difference. A second search, twice as hard and from another seed, ended over 0.05 eV a cell above or below the first in 3 of 78 plain overlayers, and in 33 of 76 rebuilt layers. Those 33 differed by a median 3% of the mean reaction energy (0.04 eV), and four by over 10%. On the same structures and one k-point, VASP differed from our DFT code by a mean 0.7% in both 173 reaction energies (0.01 eV) and 100 removal energies (0.03 eV). Lower structures can still have been missed. A rebuilt layer's shift of levels depends on the structure that its search ended in, which all the methods share. In 76 such layers a second search moved it by a mean 22% (0.24 eV) in r²SCAN+rVV10, and by up to 2 eV, with a change of sign. It moved 78 plain overlayers' shifts by a mean 4%, and seven of those by 0.05 to 0.5 eV.", "lowest_structure_in_r²SCAN+rVV10": "Back bonds broken in the cell: 6. Added atoms that lie beneath a neighbour, other than H on N, O or a halogen: 1. Still whole: 0 of the 9 HF. New bonds among the surface's own atoms: 2 In–O.", "reaction_energies_eV (negative is downhill)": [{"reaction": "HF(g) → HF(surface, split or whole)", "mean_from_the_starting_surface": {"r²SCAN+rVV10": -1.61, "RPBE": -0.88, "rev-vdW-DF2": -1.29, "HSE06": -1.3}, "methods_on_its_sign": "they agree", "mean_from_6_to_9_in_the_cell": {"r²SCAN+rVV10": -1.37, "RPBE": -0.57, "rev-vdW-DF2": -1.04, "HSE06": -1.02}}], "taking_off_an_atom": {"about": "The energy to take one atom of the surface into the gas, alone or with ligands from within 5 Å. PET-MAD-S ranked up to 12 unlike atoms that have enough within that reach, mostly with only their own and the nearest others, and DFT relaxed what the easiest of those left behind. That had no further search, so each value is an upper bound on its reaction's energy in this cell. A lone atom was taken from a modified site. Bonds and moves are net changes, since a like atom can drop into the hole. Only these products were tried.", "from_this_surface": [{"leaves_as": "InF₃(g)", "its_unpaired_electrons_in_r²SCAN+rVV10": 0, "energy_eV": {"r²SCAN+rVV10": 5.26, "RPBE": 2.03, "rev-vdW-DF2": 4.09, "HSE06": 3.72}, "methods_on_the_sign": "they agree", "bonds_cut": {"In–O": 4, "In–F": 4}, "net_bonds_gained_by_the_rest": {"In–O": 1, "In–F": -1}, "its_ligands": "It had 3 of its 3 ligands already.", "atoms_tried": 12, "largest_move_of_the_rest_Å": 1.54}, {"leaves_as": "H₂O(g)", "its_unpaired_electrons_in_r²SCAN+rVV10": 0, "energy_eV": {"r²SCAN+rVV10": 1.19, "RPBE": 0.38, "rev-vdW-DF2": 0.94, "HSE06": 0.89}, "methods_on_the_sign": "they agree", "bonds_cut": {"In–O": 2, "O–H": 1}, "its_ligands": "It had 1 of its 2 ligands, and took 1 from other atoms.", "atoms_tried": 12, "largest_move_of_the_rest_Å": 1.54}]}, "the_modified_layer": {"about": "All in r²SCAN+rVV10, as means over each group. For the surface's own atoms, two numbers are the values before and after the modification. Bonds are judged by distance. A back bond joins two of the starting surface's atoms, other than H and terminal groups, and counts as broken once it's 25% longer or another atom has gone into it. ICOHP (more negative for a stronger covalent bond, and not a bond energy) and the bond order ICOBI come from our DFT code's own, still provisional projection, and compare only between bonds of the same elements. Bader's charges are left out where their basins are in doubt. Löwdin's depend on the projection, and show only trends.", "added_atoms": [{"atoms": "3 F, bonded to 1 In", "height_over_those_Å": 2.02, "Bader_charge_e": -0.78, "Löwdin_charge_e": -0.57, "F–In": {"length_Å": 2.052, "range_Å": [2.03, 2.08], "ICOHP_eV": -4.5, "ICOBI": 0.44}}, {"atoms": "3 F, bonded to 2 In", "height_over_those_Å": 1.09, "Bader_charge_e": -0.78, "Löwdin_charge_e": -0.52, "F–In": {"length_Å": 2.22, "range_Å": [2.11, 2.35], "ICOHP_eV": -3.03, "ICOBI": 0.31}}, {"atoms": "2 F, bonded to 3 In", "height_over_those_Å": 0.47, "Bader_charge_e": -0.79, "Löwdin_charge_e": -0.49, "F–In": {"length_Å": 2.288, "range_Å": [2.16, 2.54], "ICOHP_eV": -2.39, "ICOBI": 0.23}}, {"atoms": "1 F, bonded to 3 In, with at least one of those over 0.6 Å above it", "height_over_those_Å": 0.33, "Bader_charge_e": -0.79, "Löwdin_charge_e": -0.47, "F–In": {"length_Å": 2.181, "ICOHP_eV": -2.74, "ICOBI": 0.24}}, {"atoms": "9 H, bonded to 1 O", "height_over_those_Å": 0.73, "Bader_charge_e": 0.62, "Löwdin_charge_e": 0.41, "H–O": {"length_Å": 0.972, "ICOHP_eV": -9.33, "ICOBI": 0.78}}], "lowest_and_highest_added_atom_over_the_starting_top_Å": [-1.67, 1.08], "mean_distance_to_the_nearest_like_added_atom_Å": {"H": 3.4, "F": 3.06}, "the_surface's_atoms": [{"atoms": "9 In, bonded to 1 F of the added atoms", "rise_Å": 0.09, "Bader_charge_e": [1.9, 2.0], "change_of_Löwdin_charge_e": 0.05, "back_bonds_an_atom": {"before": 5.1, "kept": 4.8, "broken": 0.3, "new": {"O": 0.2}}, "kept_back_bonds": {"to": "O", "length_Å": [2.155, 2.185], "ICOHP_eV": [-3.8, -3.54], "ICOBI": [0.476, 0.42]}}, {"atoms": "3 In, bonded to 2 F of the added atoms", "rise_Å": 0.12, "Bader_charge_e": [1.91, 2.03], "change_of_Löwdin_charge_e": 0.09, "back_bonds_an_atom": {"before": 5.3, "kept": 4.7, "broken": 0.7}, "kept_back_bonds": {"to": "O", "length_Å": [2.171, 2.241], "ICOHP_eV": [-3.61, -3.1], "ICOBI": [0.451, 0.375]}}, {"atoms": "1 In, bonded to 3 F of the added atoms", "rise_Å": 0.0, "Bader_charge_e": [1.9, 2.08], "change_of_Löwdin_charge_e": 0.1, "back_bonds_an_atom": {"before": 5.0, "kept": 4.0, "broken": 1.0}, "kept_back_bonds": {"to": "O", "length_Å": [2.128, 2.234], "ICOHP_eV": [-4.04, -3.04], "ICOBI": [0.511, 0.357]}}, {"atoms": "8 O, bonded to 1 H of the added atoms", "rise_Å": 0.3, "Bader_charge_e": [-1.24, -1.26], "change_of_Löwdin_charge_e": 0.06, "back_bonds_an_atom": {"before": 3.0, "kept": 2.8, "broken": 0.2}, "kept_back_bonds": {"to": "In", "length_Å": [2.133, 2.265], "ICOHP_eV": [-4.2, -2.96], "ICOBI": [0.539, 0.349]}}, {"atoms": "1 lifted O, bonded to 1 H of the added atoms", "rise_Å": 1.77, "Bader_charge_e": [-1.28, -1.26], "change_of_Löwdin_charge_e": 0.03, "back_bonds_an_atom": {"before": 4.0, "kept": 1.0, "broken": 3.0, "new": {"In": 1.0}}, "kept_back_bonds": {"to": "In", "length_Å": [2.087, 2.2], "ICOHP_eV": [-4.77, -3.59], "ICOBI": [0.609, 0.438]}}], "broken_back_bonds_in_the_cell": 6}, "levels_eV": {"about": "The edges are the highest filled and lowest empty levels on the mesh, from the vacuum over the top face. The whole slab's are often states of its untreated back, so the upper half's take only levels with a third or more of their weight above about the starting slab's middle, and can jump by 1 eV or more as a level crosses that share. They are a thin slab's, which may be surface states, and aren't the bulk's ionisation energy or electron affinity.", "edges": {"r²SCAN+rVV10": {"before": {"whole_slab": [-6.5, -5.09], "upper_half": [-6.5, -5.09]}, "after": {"whole_slab": [-6.6, -5.08], "upper_half": [-7.03, -5.08]}}, "HSE06": {"before": {"whole_slab": [-7.18, -4.8], "upper_half": [-7.18, -4.8]}, "after": {"whole_slab": [-7.36, -4.83], "upper_half": [-7.7, -4.83]}}}, "rise_of_the_vacuum_level_over_the_held_atoms'_potential": {"r²SCAN+rVV10": 0.09, "RPBE": 0.14, "rev-vdW-DF2": 0.07, "HSE06": 0.16}}, "other_structures": {"others_that_r²SCAN+rVV10_relaxed_to_within_0.01_to_0.2_eV_a_cell": 3, "some_with_other_sites_or_bonds (which needn't be the next lowest)": [{"r²SCAN+rVV10_energy_above_this_one_eV_a_cell": 0.09, "added_atoms": "9 H bonded to 1 O; 4 F bonded to 2 In; 3 F bonded to 1 In; 2 F bonded to 3 In. Broken bonds of the surface's own: 6."}, {"r²SCAN+rVV10_energy_above_this_one_eV_a_cell": 1.34, "added_atoms": "7 H bonded to 1 O; 4 F bonded to 1 H and 1 In; 3 F bonded to 1 In; 2 H bonded to 2 F; 1 F bonded to 2 In; 1 F bonded to 3 In. Broken bonds of the surface's own: 0."}]}, "structure": {"about": "Relaxed in r²SCAN+rVV10, in Cartesian Å, and without its 46 deepest atoms.", "cell": [[14.324, 0.0, 0.0], [-7.162, 12.405, 0.0], [0.0, 0.0, 27.0]], "added": ["H -0.14 2.08 11.03", "H 5.51 11.22 11.02", "F 10.72 5.91 10.85", "F 7.40 0.04 10.83", "H -5.24 11.55 10.81", "H 1.63 11.14 10.79", "F 3.44 0.17 10.74", "H 3.61 1.82 10.73", "H -1.89 5.18 10.62", "H 7.06 2.14 10.58", "H 9.05 5.17 10.57", "H -1.85 11.35 10.42", "F 10.51 1.68 10.37", "F -3.69 8.91 10.26", "F 1.84 5.09 10.12", "F -0.07 8.69 9.68", "F 4.97 1.20 8.65", "F 0.62 10.68 8.28"], "others": ["O 3.54 2.74 10.41", "O 2.41 10.78 10.35", "O -5.80 11.22 10.10", "O -1.15 4.82 10.09", "O 0.03 1.99 10.08", "O 5.44 11.42 10.07", "O 8.49 4.89 9.82", "O 6.93 8.35 9.65", "O 7.05 2.41 9.65", "O 5.39 5.37 9.49", "O -1.80 11.21 9.46", "O 3.87 8.18 9.41", "In 3.54 12.29 9.28", "In 1.81 3.07 9.22", "In 8.74 9.29 9.13", "In 7.16 6.38 9.05", "In 9.12 2.90 9.05", "In 5.10 3.36 9.04", "In 14.28 0.01 8.96", "In 3.51 6.18 8.90", "In -2.04 9.19 8.88", "In 2.08 9.18 8.88", "In 7.01 0.21 8.85", "In 10.66 5.98 8.81", "In -0.09 6.07 8.79", "O 10.88 3.89 8.74", "In -1.56 3.09 8.73", "In 5.37 9.45 8.71", "In -3.78 12.14 8.70", "O -1.96 7.17 8.46", "O 1.64 7.07 8.37", "O 9.10 7.32 8.30", "O 9.04 0.86 8.30", "O 12.54 1.02 8.12", "O 1.74 1.02 8.12", "O 3.27 4.11 8.11", "O 0.29 3.95 8.07", "O -3.98 10.13 8.04", "O 3.70 10.66 8.03", "O 7.15 10.54 7.93", "O 5.59 3.16 6.98", "O 8.78 3.25 6.97", "O 7.05 6.06 6.97", "O 6.80 0.09 6.73", "O -1.57 9.46 6.72", "O 3.81 6.45 6.69", "O 10.82 5.87 6.62", "O 1.86 9.08 6.58", "O -3.28 12.34 6.54", "O -0.24 6.23 6.54", "O 5.22 9.02 6.52", "O -1.87 3.37 6.48", "In 8.69 1.15 6.15", "In 8.97 6.96 6.15", "In -2.00 7.35 6.14", "In 1.76 6.98 6.14", "In 0.25 10.45 6.11", "In 3.81 4.31 6.09", "In 3.54 10.32 5.97", "In -3.55 10.29 5.96", "In 0.05 4.15 5.95", "In 7.16 4.14 5.93", "In 12.55 1.33 5.89", "In 2.05 0.85 5.88", "In 6.88 10.22 5.82", "In 10.52 3.97 5.80", "In 5.35 1.32 5.78", "In 5.59 7.11 5.74", "O 0.31 1.93 5.52", "O 5.30 11.69 5.49", "O -5.60 11.17 5.49", "O -3.88 8.29 5.37", "O 1.95 11.65 5.35", "O 1.95 4.88 5.30"]}, "run_times": ["r²SCAN+rVV10 relaxation of the starting surface in our DFT code, with other functionals' single points (120 atoms): 1,735 s on 16 vCPUs (Intel Xeon).", "r²SCAN+rVV10 relaxations of a gas in our DFT code, with other functionals' single points, 3 runs (2 to 4 atoms): 164 to 1,851 s each on 8 vCPUs (AMD EPYC, Intel Xeon).", "relaxations with the treatment undone, on the learned potential PET-MAD-S (1.6): 45 s on 16 vCPUs (AMD EPYC).", "HSE06 single points in our DFT code, from r²SCAN+rVV10's states (120 atoms): 53 s on one H200.", "basin hopping on the learned potentials PET-MAD-XS and PET-MAD-S (1.6), 3 runs (138 atoms): 3,388 to 4,876 s each on 16 vCPUs (AMD EPYC).", "random changes to structures, with no calculation: 9 s on 4 vCPUs (AMD EPYC).", "relaxations with a learned potential, and not DFT, 3 runs (138 atoms): 2 to 31 s each on one shared H100.", "r²SCAN+rVV10 relaxations of a coverage's candidates in our DFT code, with other functionals' single points (138 atoms): 5,898 s on 16 vCPUs (Intel Xeon).", "r²SCAN+rVV10 relaxations of the surfaces that products leave behind, in our DFT code, with other functionals' single points (135 atoms): 2,328 s on 16 vCPUs (Intel Xeon).", "HSE06 single points in our DFT code, from r²SCAN+rVV10's states (135 atoms): 2,481 s on 32 vCPUs (AMD EPYC)."]}